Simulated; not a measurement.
{"formula": "Y2CuInTe4", "space_group": "Cmcm", "property": "electric field gradients and quadrupole couplings", "method": {"name": "r²SCAN+rVV10", "program": "dft", "known_error": "In our tests on 74 crystals, 83 quadrupole couplings of various elements lay typically 10% from the measured ones, and within 25% four times in five, though small ones can be far off."}, "notes": ["The gradients are for atoms at rest. Vzz is the tensor's principal value of largest size. A coupling is the size of eQVzz/h, for the isotope's tabulated quadrupole moment Q (Stone, IAEA, INDC(NDS)-0833, 2021). A site's number counts its element's sites in the structure's order.", "Spin–orbit coupling is left out, which can move the gradients at and beside In and Te. In our tests it moved some heavy elements' by next to nothing, and Bi's in Bi₂Se₃ by over half.", "The remaining notes are on the crystal's structure and ground state.", "r²SCAN+rVV10 puts Cu's and Ag's filled d levels too high, so such a compound's gap is typically 0.6 to 1.1 eV too narrow, and can close."], "caution": "Some of these results are doubtful; see the notes after them.", "structure": {"cell": {"a": 4.31, "b": 14.752, "c": 15.129}, "sites": [["Y", "8f", 0, 0.3644, 0.0661], ["Cu", "4c", 0, 0.843, 0.25], ["In", "4c", 0, 0.1135, 0.25], ["Te", "4a", 0, 0, 0], ["Te", "4c", 0, 0.4439, 0.25], ["Te", "8f", 0, 0.2721, 0.6176]], "relaxed_in": "r²SCAN+rVV10", "starting_structure": "a calculated one from the Alexandria database"}, "values": {"sites": {"Y": {"Vzz_1e21_V_per_m2": -0.32, "asymmetry": 0.11}, "Cu": {"Vzz_1e21_V_per_m2": 2.17, "asymmetry": 0.78, "Vzz_axis": "along c", "isotope": "63Cu", "quadrupole_coupling_size_MHz": 11.6, "highest_NQR_line_MHz": 6.35}, "In": {"Vzz_1e21_V_per_m2": 3.52, "asymmetry": 0.9, "isotope": "115In", "quadrupole_coupling_size_MHz": 65.7, "highest_NQR_line_MHz": 10.2}, "Te1": {"Vzz_1e21_V_per_m2": -8.82, "asymmetry": 0.08}, "Te2": {"Vzz_1e21_V_per_m2": -14.2, "asymmetry": 0.73}, "Te3": {"Vzz_1e21_V_per_m2": 7.09, "asymmetry": 0.81}}}, "ground_state": {"method": "r²SCAN+rVV10", "program": "dft", "energy_above_hull_meV_per_atom": 62, "magnetic_order": "none"}, "notes_on_the_results": {"notes": ["By Löwdin's projections, Cu's d orbitals hold 9.82 electrons, and dxy + dx²−y² − (dxz + dyz)/2 − dz² is +0.02, with z along the axis of Vzz. These counts move charge from anions to cations, so they compare only between sites with like neighbours, and to about 0.03 electron. A positive imbalance makes Vzz more positive, but uneven p orbitals, which aren't counted, often outweigh it.", "Where the asymmetry is near 1, Vzz's sign and axis say little."]}, "run_times": {"this_property": ["r²SCAN+rVV10 single point with electric field gradients (16 atoms, 80 k-points): 18 s on 16 vCPUs (AMD EPYC).", "r²SCAN+rVV10 single point (16 atoms, 80 k-points): 24 s on 16 vCPUs (AMD EPYC).", "Together these used 11 vCPU-minutes."]}}